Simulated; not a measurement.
{"formula": "Bi3O5", "space_group": "C2/m", "property": "phonon spectrum", "method": {"name": "harmonic phonons by finite displacements in r²SCAN", "program": "Our DFT code for the forces and phonopy 4.13 for the interpolation, with our own scripts for the force constants and sums", "known_error": "In our tests of r²SCAN, 11 of 136 crystals with a measured structure had an imaginary mode, and in 7 crystals whose lowest mode was at 20i to 73i cm⁻¹, VASP's lay within 9 cm⁻¹ of it."}, "notes": ["The force constants are from frozen waves at 6 distinct wavevectors, on a superlattice that is at least 8 Å across.", "The electrons are smeared by 0.15 eV, which weakens any anomaly that comes from the Fermi surface.", "The zone's boundary is listed only where a wave doubles the cell.", "In a metal an imaginary mode can depend on the functional: in our test on a compound without moments, one of about 70i cm⁻¹ in r²SCAN was a real 75 in PBEsol.", "The k-points can move a metal's low modes far: in our tests a denser mesh raised one by half in one metal, and made a large imaginary one real in another.", "The dispersion's lines are in the reciprocal axes of the conventional cell, and run from Γ up to the wave that doubles the primitive cell. A point with * is interpolated, which is least sure for the lowest branches, and can make a real mode imaginary. On a superlattice under 10 Å across, a low mode with * can be off by half or more, as one was in our test of HfVGe.", "A negative frequency is an imaginary one.", "Wavevectors q are in the reciprocal axes of the conventional cell.", "The vibrations are calculated without spin–orbit coupling, which can shift them with such heavy atoms."], "caution": "Some of these results are doubtful; see the notes after them.", "structure": {"cell": {"a": 11.668, "b": 5.617, "c": 4.215, "beta": 110.04}, "sites": [["Bi", "2a", 0, 0, 0], ["Bi", "4i", 0.3188, 0, 0.2758], ["O", "2c", 0, 0, 0.5], ["O", "8j", 0.1646, 0.2492, 0.1489]], "relaxed_in": "r²SCAN", "starting_structure": "a calculated one from the Materials Project"}, "values": {"has_imaginary_modes": true, "most_imaginary_frequency_cm-1": -389, "most_imaginary_at": "q = (1/2, 1/2, 1/2)", "highest_frequency_cm-1": 552, "optical_frequencies_at_gamma_cm-1": [-25, 60, 70, 129, 133, 135, 151, 165, 228, 232, 253, 266, 284, 290, 350, 382, 444, 448, 509, 519, 544], "frequencies_at_zone_boundary_cm-1": {"q = (1/2, 1/2, 1/2)": [-389, 48, 50, 63, 80, 90, 106, 122, 135, 139, 155, 180, 238, 248, 291, 332, 340, 371, 378, 390, 407, 462, 472, 500], "q = (1, 0, 1/2)": [-289, 51, 62, 69, 75, 88, 102, 105, 117, 167, 179, 193, 197, 242, 254, 310, 340, 355, 372, 380, 400, 483, 487, 502], "q = (0, 0, 1/2)": [-211, 45, 54, 64, 92, 93, 107, 124, 153, 155, 176, 184, 202, 236, 266, 276, 327, 351, 365, 376, 423, 438, 512, 514], "q = (1, 0, 0)": [-64, 37, 42, 60, 65, 82, 87, 87, 143, 186, 232, 240, 240, 248, 272, 284, 335, 366, 380, 407, 431, 460, 544, 550], "q = (1/2, 1/2, 0)": [11, 42, 45, 64, 71, 73, 83, 135, 139, 142, 195, 196, 212, 285, 307, 308, 349, 389, 400, 414, 418, 490, 522, 544]}, "dispersion_cm-1": {"(ζ, 0, 0)": {"ζ = 0": [-25, 0, 0, 0, 60, 70, 129, 133, 135, 151, 165, 228, 232, 253, 266, 284, 290, 350, 382, 444, 448, 509, 519, 544], "ζ = 1/4*": [-38, 18, 18, 31, 61, 69, 113, 126, 139, 165, 179, 228, 233, 244, 279, 285, 289, 351, 382, 442, 445, 501, 525, 544], "ζ = 1/2*": [-55, 31, 32, 53, 63, 68, 96, 112, 141, 179, 207, 231, 236, 239, 280, 285, 303, 355, 381, 433, 438, 485, 536, 545], "ζ = 3/4*": [-63, 37, 39, 59, 66, 75, 85, 98, 143, 184, 226, 239, 240, 241, 276, 284, 324, 361, 380, 417, 433, 468, 544, 547], "ζ = 1": [-64, 37, 42, 60, 65, 82, 87, 87, 143, 186, 232, 240, 240, 248, 272, 284, 335, 366, 380, 407, 431, 460, 544, 550]}, "(0, ζ, 0)": {"ζ = 0": [-25, 0, 0, 0, 60, 70, 129, 133, 135, 151, 165, 228, 232, 253, 266, 284, 290, 350, 382, 444, 448, 509, 519, 544], "ζ = 1/4*": [-16, 31, 33, 43, 65, 68, 92, 129, 136, 146, 181, 214, 223, 251, 289, 310, 348, 364, 381, 438, 439, 484, 522, 544], "ζ = 1/2*": [15, 38, 46, 53, 72, 73, 86, 127, 139, 157, 186, 201, 213, 284, 303, 318, 351, 388, 396, 412, 418, 497, 516, 544], "ζ = 3/4*": [-11, 41, 46, 62, 63, 73, 82, 106, 142, 181, 215, 217, 226, 265, 286, 335, 342, 356, 382, 406, 428, 457, 544, 552], "ζ = 1": [-64, 37, 42, 60, 65, 82, 87, 87, 143, 186, 232, 240, 240, 248, 272, 284, 335, 366, 380, 407, 431, 460, 544, 550]}, "(0, 0, ζ)": {"ζ = 0": [-25, 0, 0, 0, 60, 70, 129, 133, 135, 151, 165, 228, 232, 253, 266, 284, 290, 350, 382, 444, 448, 509, 519, 544], "ζ = 1/8*": [12, 18, 26, 27, 56, 78, 122, 134, 135, 153, 167, 224, 243, 245, 271, 288, 290, 360, 376, 443, 445, 462, 515, 552], "ζ = 1/4*": [-65, 28, 39, 47, 60, 104, 110, 133, 139, 149, 173, 220, 226, 251, 275, 281, 306, 363, 366, 399, 436, 442, 507, 541], "ζ = 3/8*": [-165, 41, 51, 58, 80, 100, 111, 134, 144, 149, 178, 197, 215, 230, 271, 277, 321, 354, 358, 386, 427, 441, 508, 522], "ζ = 1/2": [-211, 45, 54, 64, 92, 93, 107, 124, 153, 155, 176, 184, 202, 236, 266, 276, 327, 351, 365, 376, 423, 438, 512, 514]}}, "density_of_states": {"bin_width_cm-1": 40, "percent_of_modes": [4, 13, 9, 10, 7, 6, 7, 6, 7, 8, 6, 4, 5, 4], "percent_imaginary": 4.6}, "mean_frequency_cm-1": null, "zero_point_energy_meV_per_atom": null, "vibrational_entropy_J_per_K_mol_atoms": null, "isochoric_heat_capacity_J_per_K_mol_atoms": null}, "ground_state": {"method": "r²SCAN", "program": "our DFT code", "energy_above_hull_meV_per_atom": 70, "magnetic_order": "none"}, "notes_on_the_results": {"notes": ["The imaginary modes weren't calculated again with more k-points, although too few can make one where the bands are steep.", "There are imaginary modes at 5 of the 6 wavevectors that were calculated. The lowest calculated mode is 389i cm⁻¹ at q = (1/2, 1/2, 1/2). It has 100% of its kinetic energy on O. O moves furthest. So the crystal, as calculated, would distort at 0 K.", "The sums over the modes don't count as values, since they need every mode to be real. With every imaginary mode, which is 4.6% of all, taken as a real one of the same size, the sums over the zone give a mean frequency of 243 cm⁻¹, a zero-point energy of 45.1 meV per atom, and at 298 K an entropy of 29.8 and a heat capacity of 21.6 J/(K·mol of atoms).", "It's calculated as a metal, without LO–TO splitting, so if the real crystal has a gap, the top of each band of modes may be too low.", "The remaining notes are on the crystal's structure and ground state.", "The crystal's relaxation began in space group C2/c with 16 atoms in the primitive cell, and ended within 0.03 Å of the higher symmetry of space group C2/m.", "By the formula's charges, its Bi has a partly filled s shell, so in the real crystal those ions may split into two valences and open a gap. In our tests BaBiO₃, SrBiO₃ and BiO₂ were metals with one Bi site, but had gaps in lower forms with two."]}, "run_times": {"this_property": ["Our DFT code, r²SCAN single point, 69 runs: from 6 s (8 atoms, 768 k-points) to 1.9 min (16 atoms, 384 k-points) on 16 vCPUs, summing to 37 min.", "phonopy, phonon spectrum and thermal properties from given force constants (8 atoms): 3 s on 4 vCPUs (AMD EPYC).", "phonopy, phonon density of states from given force constants (8 atoms): 2 s on 4 vCPUs (AMD EPYC).", "phonopy, phonon dispersion from given force constants (8 atoms): 2 s on 4 vCPUs (AMD EPYC).", "Together these used 9.9 vCPU-hours."]}}